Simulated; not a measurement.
{"formula": "Li5BiO5", "space_group": "C2/m", "property": "second-order optical susceptibility", "method": {"name": "the symmetry of the structure as r²SCAN relaxed it, within 0.03 Å", "program": "dft", "known_error": "It is exact for that structure, but the relaxation can lose a weak distortion, and can't find one that the starting structure's symmetry forbids."}, "notes": ["The values leave out spin–orbit coupling.", "The remaining notes are on the crystal's structure and ground state.", "The gap in r²SCAN is typically 20 to 30% too narrow, by our tests."], "values": {"powder_d_pm_per_V": 0.0, "largest_d_with_pump_and_harmonic_polarised_alike_pm_per_V": 0.0}, "structure": {"cell": {"a": 9.83, "b": 4.196, "c": 5.944, "beta": 109.45}, "sites": [["Li", "2a", 0, 0, 0], ["Li", "4i", 0.2878, 0, 0.1564], ["Li", "4i", 0.3111, 0, 0.64], ["Bi", "2c", 0, 0, 0.5], ["O", "2d", 0, 0.5, 0.5], ["O", "4i", 0.1492, 0, 0.3212], ["O", "4i", 0.1642, 0, 0.8259]], "relaxed_in": "r²SCAN", "starting_structure": "a calculated one from the Materials Project"}, "ground_state": {"method": "r²SCAN", "program": "dft", "energy_above_hull_meV_per_atom": 0, "magnetic_order": "none"}, "notes_on_the_results": {"notes": ["It is zero, since the crystal has an inversion centre.", "The remaining notes are on the crystal's structure and ground state.", "The crystal's relaxation began in space group Cm with 11 atoms in the primitive cell, and ended within 0.03 Å of the higher symmetry of space group C2/m."]}}